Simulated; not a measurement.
{"formula": "Y3ScSi2", "space_group": "Immm", "property": "orbital make-up of the electronic states", "method": {"name": "r²SCAN, with Löwdin's projections of the states", "program": "our DFT code", "known_error": "In our tests on 61 crystals, our DFT code and VASP agreed within 0.05 eV on a centre and 1 point on a share nine times in ten, but another choice of orbitals often changes a share by 10 to 60% of itself, and typically moves a centre by 0.1 eV, or by 0.3 for an early metal's d and 0.7 for a metal's p."}, "notes": ["Our DFT code projects the states on free atoms' orbitals, made orthogonal by Löwdin's method, and our own script averages over energy, so counts and shares are approximate.", "A shell's centre is the mean energy of the middle 80% of its filled states, over all its element's atoms, and its marks are the means around their 10% and 90% points. Its count includes its share of the bonds, so a formally empty shell has one too.", "Energies are from the Fermi level, and states are counted down to −17 eV. A shell may have gaps between its marks, so its centre is a mean and needn't be a level. Weight in a distant band can pull a mark far out, and the centre too.", "Densities of states are of both spins, and are converged to about 5%, except beside narrow peaks and in dips. Those at the Fermi level are averaged over about 0.1 eV, so beside a steep edge they take in its tail.", "The rest of the states lies in shells that aren't named, such as most elements' outer s, or in no orbital, as between the atoms. Most metals' empty p shells aren't projected on, so their neighbours' counts and shares take in part of that weight.", "The d shells of Y and Sc are wide enough to take in part of the neighbours' states, so their weight in the filled states and at the Fermi level can be too high."], "caution": "The crystal's structure or ground state is in some doubt; see the notes after the results.", "values": {"filled_shells": {"Y 4d": {"electrons_per_atom": 2.1, "centre_eV": -1.76, "lower_mark_eV": -5.5, "upper_mark_eV": -0.3}, "Sc 3d": {"electrons_per_atom": 1.8, "centre_eV": -1.48, "lower_mark_eV": -4.2, "upper_mark_eV": -0.2}, "Si 3p": {"electrons_per_atom": 3.3, "centre_eV": -2.15, "lower_mark_eV": -3.5, "upper_mark_eV": -1.1}}, "states_at_the_fermi_level_per_eV_per_atom": 0.59, "mean_states_per_eV_per_atom_in_ranges_from_the_fermi_level": {"−1.5 to 0 eV": 0.63, "−0.3 to 0 eV": 0.63, "0 to 0.3 eV": 0.76, "0 to 1.5 eV": 0.81}, "shares_at_the_fermi_level_percent": {"Y 4d": 59, "Sc 3d": 24, "Si 3p": 8, "the rest": 8}, "states_at_the_fermi_level_per_eV_per_atom_of_its_element": {"Y 4d": 0.7, "Sc 3d": 0.84, "Si 3p": 0.15}}, "structure": {"cell": {"a": 4.258, "b": 4.35, "c": 15.688}, "sites": [["Y", "2a", 0, 0, 0], ["Y", "4j", 0.5, 0, 0.1796], ["Sc", "2c", 0.5, 0.5, 0], ["Si", "4j", 0.5, 0, 0.3697]], "relaxed_in": "r²SCAN", "starting_structure": "a calculated one from the Alexandria database"}, "ground_state": {"method": "r²SCAN", "program": "our DFT code", "energy_above_hull_meV_per_atom": 55, "magnetic_order": "ferromagnetic"}, "notes_on_the_results": {"notes": ["Within 1.5 eV of the Fermi level the density of states, per eV and atom and averaged over about 0.1 eV, is highest (1.23) at +0.40 eV. It stays above half of that from +0.08 to +1.13 eV. Within 1.5 eV of the Fermi level it is lowest (0.40) at −0.60 eV.", "The remaining notes are on the crystal's structure and ground state.", "DFT often gives a metal weak moments that the real one lacks, so this one's may not be real."]}, "run_times": {"this_property": ["Our DFT code, r²SCAN single point with density of states (6 atoms, 9×9×9 k-mesh, 16×16×16 k-mesh for the density of states, spin-polarised): 51 s on 16 vCPUs (AMD EPYC)."]}}